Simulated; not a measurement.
{"formula": "Ag4InSb", "space_group": "F-43m", "property": "optical response and colour of a metal", "method": {"name": "r²SCAN", "program": "dft", "known_error": "In our tests on 21 metals, its reflectance near 633 nm missed the measured one by 4 percentage points in the median, but by 19 to 28 in copper, TiN and AuAl₂, and in an earlier test by 38 in VN."}, "notes": ["The spectrum is that of independent particles, without local fields or spin–orbit coupling. The free electrons' damping isn't calculated, but taken as 0.1 eV. The transitions between bands are smeared by 0.1 eV, and their lifetimes, which would smooth peaks and dips, are left out.", "A reflectance is a flat surface's at normal incidence, and the colour is that of its mirror reflection in daylight. They and ε are means over polarisations. The film is free-standing and has that mean ε, and the sunlight is AM1.5G. The sphere is far smaller than the wavelength, and a value for a range is a mean over photon energy. The dip is the lowest clear local minimum from 390 to 750 nm, and its place is only rough.", "r²SCAN puts the filled d bands of Ag too high, so any transitions from them begin too low, in a true metal by some tenths of an eV.", "The lowest plasmon is taken as the first energy at which ε₁ rises through zero with an ε₂ under 2, or under 5 if that zero is sharp. The strongest peak of energy loss can lie far higher. Over 8 eV ε₁ often grazes zero, so the plasmon can be many eV wide, and another zero could have counted. Its energy hasn't been tested against measurement."], "values": {"unscreened_plasma_energy_of_free_electrons_eV": 5.54, "lowest_plasmon_eV": 9.78, "interband_onset_eV": null, "reflectance_percent": {"450 nm": 67, "550 nm": 66, "633 nm": 61, "650 nm": 61}, "permittivity_at_633_nm": {"ε1": -6.1, "ε2": 22}, "dip_in_reflectance": {"wavelength_nm": 640, "reflectance_percent": 61}, "interband_ε2": {"0.5 eV": 135, "0.75 eV": 73, "1 eV": 34, "1.25 eV": 22, "1.5 eV": 19, "2 eV": 22, "3 eV": 11, "5 eV": 4.2}, "plasmonic_quality_−ε1/ε2_at_633_nm": 0.27, "colour_CIELAB": {"L*": 85, "a*": -4, "b*": -2, "C*": 4}, "sunlight_absorbed_by_an_opaque_piece_percent": 28, "daylight_through_a_10_nm_film_percent": 18, "absorption_of_a_small_sphere_in_water_um2_per_um3": {"400 to 700 nm": 13, "700 to 1350 nm": 4.4}, "mean_interband_ε2_from_800_to_2500_nm": 49}, "structure": {"cell": {"a": 7.891}, "sites": [["Ag", "16e", 0.6251, 0.6251, 0.6251], ["In", "4a", 0, 0, 0], ["Sb", "4c", 0.25, 0.25, 0.25]], "relaxed_in": "r²SCAN", "starting_structure": "a calculated one from the Alexandria database"}, "ground_state": {"method": "r²SCAN", "program": "dft", "energy_above_hull_meV_per_atom": 171, "magnetic_order": "none"}, "notes_on_the_results": {"notes": ["With the transitions between bands, the lowest plasmon lies at 9.78 eV, where the mean ε₁ rises through zero and ε₂, with the free electrons' part, is 1.5.", "Up to 8 eV, the mean ε₂ of the transitions between bands has a local peak of 24 at 2.2 eV. It is already over 1 at 0.3 eV, the lowest energy that is looked at, so no onset is given. A clear window, in which it stays under 1 just above the plasmon, is looked for only where the plasmon lies under 5 eV.", "The absorption of a small sphere of it in water has no strong, clear peak between 0.5 and 5 eV, but rises to 126 μm² per μm³ by 5 eV. The sphere's plasmon needs ε₁ near −3.5 and a small ε₂."]}, "run_times": {"this_property": ["r²SCAN single point with independent-particle optics (6 atoms, 8×8×8 k-mesh, 89 bands, k·p interpolation between the k-points): 31 s on 4 vCPUs (AMD EPYC)."]}}